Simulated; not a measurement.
{"film": "amorphous InGaZnO₄", "defect": "one added H", "method": "Plane-wave PAW DFT in VASP 6.6.1, with the potentials In_d, Ga_d_GW, Zn, O and H, at 450 eV, in a periodic amorphous cell of about 72 metal atoms, made self-consistent at the one k-point (¼, ¼, ¼). Each run begins with a rough one in PBEsol, which in a charged cell gives a BRMIX warning, as it starts from neutral atoms. Every run is a single point at a structure that r²SCAN relaxed in our DFT code, in a cell that a learned potential had quenched. A defect's structure is a minimum from a search about one site. It needn't be the lowest there, nor its charge the stable one. The cell has one defect for about 100 O, and a uniform background cancels any charge. Its O are matched to the perfect film's by the least movement, which also names any vacant site, and a distance from the defect is from the nearest of that site and its H. r²SCAN and LAK are meta-GGAs, and HSE06 is a screened hybrid. A quadrupole coupling, as NMR sees it, is C_Q = eQV_zz/h, where V_zz is the largest principal value in size of the electric field gradient at the nucleus, with the atoms at rest and no spin. η is that tensor's asymmetry, from 0 to 1, and near 1 the sign of C_Q means little. Q is 2.85783 for ²H, −25.58 for ¹⁷O, 772 for ¹¹⁵In, 107 for ⁷¹Ga and 122 for ⁶⁷Zn, in mb (Pyykkö, Mol. Phys. 116, 1328, 2018), the last good to 8%. The cores are frozen, so their polarisation is left out. The atoms described are any H, any hydroxyl's O, the nearest metal to any H on metal and, where electrons are trapped, the nearby metal or pair of metals whose spheres gain most s electrons in r²SCAN. Beside an H, those must also match the metals that hold the electrons in our DFT code. If that leaves no O or no metal, the most changed one is added, which is that within 4 Å whose 1s level the defect moves most, up or down. In, Ga and Zn count as bonded to O within 2.65, 2.35 and 2.5 Å, and to H within 2.45, 2.2 and 2.25, and H to O within 1.3.", "film's_making": "The film is modelled by 8 cubic, periodic and stoichiometric cells of 168 atoms, with no surface and no hydrogen of their own. A learned potential cooled each from a melt, at 10 K/ps from 1,900 to 700 K, at no pressure. r²SCAN relaxed the cells to zero pressure, though a cube keeps a shear stress of about 1 GPa, and aged them: it put a vacancy (neutral, and +2) or a proton at each O, or a hydride beside each metal atom, relaxed, undid that and relaxed again, and kept any form that was over 0.04 eV lower with no O–O or metal–metal bond. A wider search can still find lower ones. A sputtered or ALD film isn't made so, and its structure may differ.", "known_errors": "Against PySCF's r²SCAN with all electrons in 11 small molecules, the gradients at In, Ga and Zn were on average 10 to 12% too small with the usual potentials, and 2 to 4% with semicore ones, which free the next s and p shells. With either they were about 4% too small at O, and 3% too large at H. In four cells of amorphous InGaZnO₄, semicore potentials raised In's by 10%, Ga's by 9% and Zn's by 4%. No value here is corrected for that. In five defects' cells with the usual potentials, a cutoff of 600 eV or four k-points moved an element's in r²SCAN by under 1% on average. No larger cell was tried, and no second code has repeated a film.", "lab_check": "Against seven measured couplings of Zn, Ga and O in crystalline oxides and hydroxides, r²SCAN's median miss was 20%, which misses our bar of 15%, LAK's 20% and HSE06's 18%. r²SCAN's were 20 to 26% too small at three Ga, 43% at the one Zn, and up to 17% too large at three O. With semicore potentials, which we tried afterwards, its median miss was 18%. We found none at In or H, or in a film.", "series": "Quadrupole couplings: added H atoms in amorphous InGaZnO₄", "cell": {"name": "cell 5, site 74", "atoms_with_no_defect": "In24 Ga24 Zn24 O96", "side_Å": 12.84, "film's_density_g/cm³": 5.84}, "charge": "−1", "hydrogen_is": "a hydroxyl", "atoms_within_4_Å_of_the_defect_or_described_below,_by_their_numbers_in_this_cell,_xyz_in_Å": "H 168: 0.00 0.00 0.00; O 107: 0.20 -0.64 0.70; O 75: -1.66 1.63 -0.72; Zn 49: -1.46 -1.53 1.29; Zn 59: 0.65 -2.43 -0.39; Ga 27: -0.64 2.58 0.50; O 165: -0.33 1.82 2.12; In 14: 0.67 0.16 2.86; O 108: -1.10 -0.59 -2.69; O 73: 1.68 -1.71 -1.76; Ga 45: -1.10 1.26 -2.53; O 74: -1.28 -2.83 -0.46; O 105: 0.64 1.90 -2.49; O 96: 0.97 3.27 -0.14; O 141: -2.85 0.02 1.88; O 127: -0.30 -1.80 3.04; Zn 50: -2.29 -1.96 -1.90; Zn 51: 2.25 2.37 -1.46; O 103: 2.64 -0.61 2.72; Zn 62: -2.08 1.53 2.90; O 130: 1.43 -3.41 1.21; O 129: 3.52 1.01 -1.41; Zn 65: -2.65 1.81 -4.47", "about_this_form": ["In r²SCAN this form's highest filled level lies over the conduction edge or within 0.3 eV of it, so in a larger cell the band may take its electrons.", "Its H is bonded as at charge +1, and metals nearby trap the two further electrons. Except in Ga-rich films with no In, such forms nearly always lie over their site's form at +1 in HSE06, even with the Fermi level at the conduction edge."], "nuclei": [{"nucleus": "²H of atom 168", "is": "a hydroxyl's H", "neighbours_(and_how_many_O_each_metal_has)": "nearest O at 0.967 and 2.44 Å; its O has Zn at 1.98 Å (5 O), Zn at 2.14 Å (5 O), In at 2.36 Å (6 O)", "C_Q_MHz": {"r²SCAN": 0.301, "LAK": 0.302, "HSE06": 0.302}, "η": {"r²SCAN": 0.03, "LAK": 0.03, "HSE06": 0.03}}, {"nucleus": "¹⁷O of atom 107", "is": "a hydroxyl's O", "neighbours_(and_how_many_O_each_metal_has)": "Zn at 1.98 Å (5 O), Zn at 2.14 Å (5 O), In at 2.36 Å (6 O); H at 0.967 Å", "from_the_defect_Å": 0.97, "in_the_perfect_film": "Ga at 1.87 Å (4 O), Zn at 1.94 Å (5 O), Zn at 2.07 Å (4 O)", "moved_from_there_Å": 0.57, "in_the_perfect_film_in_r²SCAN": {"C_Q_MHz": -4.4, "η": 0.22}, "C_Q_MHz": {"r²SCAN": -6.51, "LAK": -6.74, "HSE06": -6.54}, "η": {"r²SCAN": 0.23, "LAK": 0.23, "HSE06": 0.23}}, {"nucleus": "⁷¹Ga of atom 45", "is": "a metal with a share of the trapped electrons", "neighbours": "O at 1.85, 1.86 and 1.93 Å; nearest metal Zn at 2.55 Å", "from_the_defect_Å": 3.03, "in_the_perfect_film": "O at 1.83, 1.85, 1.87 and 1.94 Å; nearest metal Ga at 3.00 Å", "moved_from_there_Å": 1.6, "s_electrons_gained_in_r²SCAN": 0.11, "in_the_perfect_film_in_r²SCAN": {"C_Q_MHz": 19.2, "η": 0.5}, "C_Q_MHz": {"r²SCAN": 13.6, "LAK": 14.6, "HSE06": 14.7}, "η": {"r²SCAN": 0.61, "LAK": 0.63, "HSE06": 0.62}}, {"nucleus": "⁶⁷Zn of atom 65", "is": "a metal with a share of the trapped electrons", "neighbours": "O at 2.03, 2.03 and 2.30 Å; nearest metal Ga at 2.55 Å", "from_the_defect_Å": 5.51, "in_the_perfect_film": "O at 1.91, 1.95, 2.02 and 2.18 Å; nearest metal Ga at 2.64 Å", "moved_from_there_Å": 0.67, "s_electrons_gained_in_r²SCAN": 0.06, "in_the_perfect_film_in_r²SCAN": {"C_Q_MHz": 42.7, "η": 0.2}, "C_Q_MHz": {"r²SCAN": -17.4, "LAK": -18.7, "HSE06": -19.3}, "η": {"r²SCAN": 0.98, "LAK": 0.91, "HSE06": 0.87}}], "other_atoms_within_4_Å": {"columns": "the atom (and its neighbours), its distance from the defect in Å, C_Q in MHz in the perfect film in r²SCAN, the same here in r²SCAN, LAK and HSE06, and η here in r²SCAN", "rows": ["O 75 (Ga2Zn) 2.43 5.91 -5.48 -5.19 -5.67 0.63", "Zn 49 (5 O) 2.47 -31.5 -30.5 -30.9 -31.3 0.48", "Zn 59 (5 O, was 4 O) 2.54 -16.1 -24.1 -24.4 -25.3 0.67", "Ga 27 (4 O) 2.70 10.6 10.4 10.5 10.9 0.56", "O 165 (InGaZn) 2.81 4.67 4.73 4.45 4.89 0.73", "In 14 (6 O, was 5 O) 2.95 -254 -218 -218 -229 0.45", "O 108 (InGaZn) 2.97 -4.53 5.03 4.70 5.31 0.14", "O 73 (InZn2) 2.98 2.75 4.38 4.01 4.59 0.34", "O 74 (InZn3) 3.14 2.93 2.55 2.38 2.69 0.64", "O 105 (Ga2Zn) 3.20 -5.67 5.04 4.63 5.24 0.36", "O 96 (InGa2Zn) 3.41 -3.31 -3.09 -3.00 -3.17 0.65", "O 141 (GaZn3) 3.41 -2.36 -2.13 -1.97 -2.25 0.83", "O 127 (In2GaZn) 3.54 2.10 1.60 1.52 1.75 0.55", "Zn 50 (5 O) 3.56 -13.2 -13.0 -13.2 -13.4 0.67", "Zn 51 (5 O) 3.58 28.0 27.9 28.6 28.5 0.72", "O 103 (InGaZn2) 3.84 -2.93 -2.37 -2.19 -2.53 0.80", "Zn 62 (4 O) 3.88 -13.5 -13.1 -13.2 -13.7 0.60", "O 130 (InZn3) 3.89 -2.42 -2.29 -2.17 -2.43 0.83", "O 129 (In2Zn) 3.93 4.87 4.88 4.39 5.16 0.59"]}, "run_times": ["r²SCAN ground state, with core levels and field gradients, in VASP, 2 runs (168 to 169 atoms): 502 to 617 s each on 16 vCPUs (AMD EPYC).", "LAK ground state, with core levels and field gradients, in VASP (169 atoms): 783 s on 16 vCPUs (AMD EPYC).", "HSE06 ground state, with core levels and field gradients, in VASP (169 atoms): 3,257 s on 16 vCPUs (Intel Xeon)."]}